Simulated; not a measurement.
{"material": "amorphous SiO₂/largely crystalline HfO₂ with an oxide layer of 50% Eu and 50% Rb", "family": "dipole layers between amorphous silica and largely crystalline hafnia", "design": {"dopant": "Eu", "codopant": "Rb", "share": 50}, "added_cations_1e14_per_cm2": {"Eu": 3.63, "Rb": 3.63}, "method": "Learned potentials made this structure. NEP89 quenched the two films, and PET-MAD relaxed them, and then, with every mass set to 25 u, melted the middle of the stack at 5000 K, held it at 3200 K for 4.5 ps, cooled it to 1400 K in 9 ps and then to 100 K, and relaxed it. r²SCAN in VASP at 420 eV (PAW, Γ point, dipole correction) then relaxed it for up to 12 steps, towards 0.12 eV/Å. Atoms tagged 0 stayed where the potentials put them, and those tagged 2 moved as one body. A threshold shift is the vacuum step of a blank, which is the same stack with a layer of HfO₂, less this stack's. The learned potential is poor for open 4f shells, so it melted Y in place of Eu, and only the DFT relaxation tells the two apart. There Eu is trivalent, with its 4f electrons held in the core, so their levels are left out of the gap. Our DFT code has no PAW file of Eu, Gd or Yb with 4f in the core, so VASP calculated these cells. The undoped ones are our DFT code's.", "check_against_measurements": "This method missed its check: for six elements, differences between mean shifts were 0.32 V off, where 0.25 was allowed and predicting no change gives 0.44. That supports a large change's direction, and not its size. The other quantities are unchecked. No measured shift was compared for Eu. No measured shift was compared for Rb.", "limits": "There is no silicon channel, gate metal or fixed charge, and the layer was put at the interface by hand. The potentials have no explicit long-range electrostatics. PET-MAD's energies favour large dipoles more than r²SCAN's do, so it probably exaggerates differences between layers. The slab's free faces can set its gap. The melt's height is fixed by an assumed volume for each oxide, which the added thickness mostly repeats.", "note": "This is one small glass. Its step scatters from glass to glass by 0.6 to 1.2 V, depending on the layer, so only the mean of many is a prediction. A state's shares are of its weight inside VASP's PAW spheres, and another division would give other shares.", "zero_of_the_shifts": "The blank only adds HfO₂ to HfO₂, which should shift nothing, yet its vacuum step lies 0.26 ± 0.05 V from that of the stack with no layer, for an unknown cause. So the zero of these shifts is unsure by about that much, and those from the blank were mostly more negative than the measured ones.", "threshold_shift_of_all_cells_V": {"mean": -1.35, "standard_error": 0.097, "cells": 124, "mean_from_the_stack_with_no_layer": -1.085}, "r2SCAN": {"vacuum_step_hafnia_less_silica_eV": 2.89, "slab_gap_eV": 0.715, "highest_filled_state_shares": {"Si": 0.0, "O": 0.91, "Hf": 0.07, "Eu": 0.0, "Rb": 0.01}, "lowest_empty_state_shares": {"Si": 0.13, "O": 0.26, "Hf": 0.0, "Eu": 0.6, "Rb": 0.01}, "threshold_shift_V": -4.398, "largest_force_left_eV_per_angstrom": 0.099, "dopants": {"Eu": {"effective_coordination_number": 4.0, "oxygen_bond_angstrom": 2.237, "share_of_its_oxygens_on_Si": 0.53, "share_of_its_oxygens_on_Hf": 0.47}, "Rb": {"effective_coordination_number": 6.48, "oxygen_bond_angstrom": 2.983, "share_of_its_oxygens_on_Si": 0.71, "share_of_its_oxygens_on_Hf": 0.32}}, "Si_O_Si_bridges": 44, "oxygens_on_one_Si": 9, "O_O_bonds": 0}, "structure_from_the_learned_potentials": {"cell_angstrom": [10.5, 10.5, 30.0], "elements": "Si O O O O O O Si O Si O O Si O Si Si O O O O O O O Si O Si Si Si O Si O O Si O Si O O O Si Si O O O O O O Si Si O O O O O O Si Si O O O O O Si Si O O O O Si O Si O Si O Hf Hf O Hf Hf Hf O O Hf Hf O O Hf Hf O Hf O O O O O O O Hf O Hf Hf O O O Hf O O O O O O Hf O O Hf O O O Hf O O O Hf O O O Hf O Hf O O O O O O O Hf Hf O Hf Hf O O O O O O Eu O Rb Rb Rb O O Eu O Rb Eu O O Eu", "tags": "0001010101010001011001101010100111000001011010011110001100101100101111101222212122212212112121222111122122112211111112222221122111212121122121111111111111111111", "positions_angstrom": [[4.192, 7.309, 6.52], [10.113, 2.678, 7.196], [5.676, 0.878, 5.398], [4.825, 5.287, 12.368], [7.445, 2.252, 6.903], [2.598, 6.66, 11.129], [2.158, 2.069, 6.674], [5.692, 8.546, 12.089], [2.629, 6.923, 6.292], [0.808, 3.028, 13.769], [1.363, 6.406, 8.62], [0.617, 5.061, 10.517], [7.486, 5.762, 8.854], [6.693, 7.176, 8.741], [5.198, 10.013, 6.217], [8.895, 0.238, 9.903], [8.448, 8.192, 6.653], [7.376, 4.959, 10.267], [6.754, 7.284, 12.335], [10.499, 6.681, 6.252], [5.989, 3.708, 5.53], [3.239, 4.087, 10.819], [2.338, 10.009, 11.049], [3.377, 1.341, 7.47], [0.032, 9.548, 12.536], [1.363, 6.176, 6.992], [10.163, 0.121, 13.741], [5.959, 2.256, 6.28], [6.174, 9.981, 12.629], [1.162, 3.162, 7.356], [6.44, 9.789, 7.238], [6.114, 5.869, 14.603], [1.231, 6.506, 10.215], [10.464, 10.401, 10.05], [8.837, 1.728, 7.5], [5.156, 6.067, 6.16], [8.263, 9.516, 9.056], [6.666, 4.734, 7.9], [5.213, 7.354, 9.358], [2.538, 3.437, 16.307], [4.788, 8.552, 5.613], [4.396, 1.532, 10.992], [4.753, 5.915, 9.917], [4.737, 2.256, 7.38], [8.072, 0.419, 11.224], [1.644, 3.34, 8.911], [6.424, 5.077, 6.306], [7.325, 0.639, 12.619], [8.494, 0.451, 13.734], [1.712, 1.994, 11.02], [2.114, 2.964, 14.757], [8.926, 6.031, 8.17], [8.643, 1.626, 9.108], [3.774, 10.405, 6.886], [2.911, 1.026, 10.584], [5.602, 6.49, 13.274], [4.245, 7.67, 8.117], [7.83, 5.786, 5.805], [5.211, 8.502, 10.522], [1.404, 4.589, 6.669], [2.522, 3.923, 19.191], [0.793, 9.477, 11.127], [8.938, 6.659, 6.66], [8.978, 0.225, 6.888], [0.406, 1.488, 13.358], [2.813, 1.052, 8.967], [0.536, 7.928, 10.595], [1.575, 3.613, 10.73], [1.178, 3.844, 12.412], [3.759, 5.566, 11.136], [4.598, 7.824, 13.107], [8.029, 9.513, 7.446], [6.011, 9.824, 18.904], [9.559, 1.517, 24.176], [4.311, 9.35, 23.075], [0.812, 7.911, 24.599], [6.06, 1.515, 24.176], [0.645, 3.058, 18.977], [9.559, 6.766, 24.175], [2.637, 9.681, 18.878], [2.561, 8.234, 22.782], [7.809, 9.353, 23.078], [2.56, 6.763, 24.172], [4.369, 4.547, 20.892], [0.806, 5.471, 24.541], [0.81, 4.1, 23.073], [9.663, 5.505, 20.423], [7.805, 5.473, 24.548], [2.621, 0.325, 20.532], [0.932, 9.561, 20.949], [7.811, 2.665, 24.602], [0.649, 6.85, 21.064], [6.06, 2.986, 22.787], [4.331, 9.63, 20.969], [7.811, 7.915, 24.602], [4.309, 7.912, 24.601], [7.808, 4.103, 23.076], [8.128, 6.542, 19.665], [7.587, 8.407, 19.205], [6.134, 0.63, 20.401], [7.71, 9.615, 20.96], [2.56, 2.983, 22.781], [4.308, 2.662, 24.6], [4.372, 8.506, 19.008], [7.805, 0.224, 24.551], [9.548, 0.264, 22.591], [1.09, 3.347, 17.046], [5.552, 4.791, 18.603], [0.812, 2.662, 24.6], [2.555, 0.259, 22.59], [2.261, 5.508, 20.466], [8.242, 1.297, 16.554], [4.593, 7.736, 17.221], [4.372, 3.135, 18.899], [0.677, 8.404, 17.408], [2.949, 7.175, 19.623], [9.886, 1.332, 18.51], [0.81, 9.35, 23.074], [9.558, 8.238, 22.787], [6.055, 0.263, 22.59], [0.806, 0.221, 24.543], [4.31, 4.101, 23.074], [2.556, 5.509, 22.589], [9.36, 3.923, 18.94], [8.001, 1.52, 20.256], [6.06, 6.763, 24.175], [6.054, 5.512, 22.589], [6.2, 5.49, 20.424], [1.01, 1.556, 20.355], [0.644, 5.936, 18.934], [4.31, 0.22, 24.546], [5.799, 7.378, 19.918], [6.061, 8.236, 22.787], [4.175, 1.653, 20.304], [9.547, 5.513, 22.59], [8.026, 2.487, 18.209], [9.676, 0.372, 20.421], [9.559, 2.988, 22.787], [2.56, 1.514, 24.173], [1.035, 8.078, 19.289], [4.309, 5.47, 24.545], [7.968, 8.466, 17.306], [7.784, 4.406, 21.013], [0.7, 4.144, 20.958], [3.582, 2.45, 17.137], [0.06, 10.024, 15.122], [9.563, 9.879, 17.069], [3.336, 4.846, 16.223], [1.126, 9.455, 7.542], [2.751, 9.84, 16.026], [9.986, 5.9, 16.551], [9.564, 9.203, 19.292], [9.936, 3.659, 14.388], [5.194, 5.789, 16.664], [6.128, 2.082, 18.793], [9.186, 5.716, 12.453], [5.677, 3.261, 11.134], [7.52, 3.83, 16.712], [6.768, 2.164, 12.747], [8.068, 2.732, 15.054]]}, "structure_after_r2SCAN": {"cell_angstrom": [10.5, 10.5, 30.0], "elements": "Si O O O O O O Si O Si O O Si O Si Si O O O O O O O Si O Si Si Si O Si O O Si O Si O O O Si Si O O O O O O Si Si O O O O O O Si Si O O O O O Si Si O O O O Si O Si O Si O Hf Hf O Hf Hf Hf O O Hf Hf O O Hf Hf O Hf O O O O O O O Hf O Hf Hf O O O Hf O O O O O O Hf O O Hf O O O Hf O O O Hf O O O Hf O Hf O O O O O O O Hf Hf O Hf Hf O O O O O O Eu O Rb Rb Rb O O Eu O Rb Eu O O Eu", "tags": "0001010101010001011001101010100111000001011010011110001100101100101111101222212122212212112121222111122122112211111112222221122111212121122121111111111111111111", "positions_angstrom": [[4.192, 7.309, 6.52], [10.113, 2.678, 7.196], [5.676, 0.878, 5.398], [4.805, 5.269, 12.358], [7.445, 2.252, 6.903], [2.585, 6.658, 11.118], [2.158, 2.069, 6.674], [5.664, 8.496, 12.125], [2.629, 6.923, 6.292], [0.741, 2.978, 13.855], [1.363, 6.406, 8.62], [0.601, 5.054, 10.544], [7.486, 5.762, 8.854], [6.693, 7.176, 8.741], [5.198, 10.013, 6.217], [8.844, 0.248, 9.94], [8.448, 8.192, 6.653], [7.4, 4.98, 10.263], [6.729, 7.239, 12.363], [10.499, 6.681, 6.252], [5.989, 3.708, 5.53], [3.188, 4.085, 10.846], [2.295, 9.987, 11.018], [3.377, 1.341, 7.47], [0.017, 9.499, 12.578], [1.363, 6.176, 6.992], [10.146, 0.068, 13.807], [5.959, 2.256, 6.28], [6.14, 9.924, 12.674], [1.162, 3.162, 7.356], [6.44, 9.789, 7.238], [6.089, 5.759, 14.615], [1.211, 6.498, 10.228], [10.405, 10.407, 10.119], [8.837, 1.728, 7.5], [5.156, 6.067, 6.16], [8.263, 9.516, 9.056], [6.666, 4.734, 7.9], [5.213, 7.354, 9.358], [2.465, 3.434, 16.403], [4.788, 8.552, 5.613], [4.348, 1.486, 11.012], [4.727, 5.914, 9.898], [4.737, 2.256, 7.38], [7.953, 0.438, 11.213], [1.644, 3.34, 8.911], [6.424, 5.077, 6.306], [7.29, 0.582, 12.676], [8.48, 0.357, 13.732], [1.659, 1.976, 10.999], [2.044, 2.938, 14.828], [8.926, 6.031, 8.17], [8.643, 1.626, 9.108], [3.774, 10.405, 6.886], [2.866, 1.009, 10.594], [5.582, 6.438, 13.317], [4.245, 7.67, 8.117], [7.83, 5.786, 5.805], [5.205, 8.482, 10.539], [1.404, 4.589, 6.669], [2.42, 3.811, 19.303], [0.752, 9.462, 11.167], [8.938, 6.659, 6.66], [8.978, 0.225, 6.888], [0.386, 1.428, 13.393], [2.813, 1.052, 8.967], [0.513, 7.93, 10.563], [1.537, 3.608, 10.812], [1.106, 3.787, 12.457], [3.746, 5.558, 11.132], [4.564, 7.765, 13.128], [8.029, 9.513, 7.446], [5.912, 9.71, 19.025], [9.451, 1.399, 24.267], [4.203, 9.232, 23.166], [0.704, 7.793, 24.69], [5.952, 1.397, 24.267], [0.557, 2.974, 19.089], [9.451, 6.648, 24.266], [2.529, 9.556, 18.996], [2.453, 8.116, 22.873], [7.701, 9.235, 23.169], [2.452, 6.645, 24.263], [4.281, 4.406, 20.982], [0.698, 5.353, 24.632], [0.702, 3.982, 23.164], [9.553, 5.389, 20.552], [7.697, 5.355, 24.639], [2.512, 0.204, 20.651], [0.817, 9.454, 21.044], [7.703, 2.547, 24.693], [0.55, 6.742, 21.157], [5.952, 2.868, 22.878], [4.221, 9.507, 21.061], [7.703, 7.797, 24.693], [4.201, 7.794, 24.692], [7.7, 3.985, 23.167], [8.028, 6.444, 19.811], [7.477, 8.294, 19.343], [6.018, 0.509, 20.523], [7.598, 9.502, 21.059], [2.452, 2.865, 22.872], [4.2, 2.544, 24.691], [4.261, 8.402, 19.163], [7.697, 0.106, 24.642], [9.44, 0.146, 22.682], [1.023, 3.238, 17.142], [5.453, 4.702, 18.746], [0.704, 2.544, 24.691], [2.447, 0.141, 22.681], [2.148, 5.402, 20.578], [8.072, 1.26, 16.678], [4.486, 7.676, 17.351], [4.284, 3.061, 19.093], [0.562, 8.265, 17.522], [2.845, 7.061, 19.745], [9.748, 1.26, 18.618], [0.702, 9.232, 23.165], [9.45, 8.12, 22.878], [5.947, 0.145, 22.681], [0.698, 0.103, 24.634], [4.202, 3.983, 23.164], [2.448, 5.391, 22.68], [9.266, 3.83, 19.047], [7.898, 1.387, 20.355], [5.952, 6.646, 24.266], [5.946, 5.394, 22.68], [6.114, 5.397, 20.557], [0.922, 1.435, 20.404], [0.554, 5.805, 19.053], [4.202, 0.103, 24.637], [5.702, 7.269, 20.018], [5.953, 8.118, 22.878], [4.058, 1.512, 20.404], [9.439, 5.395, 22.68], [7.923, 2.403, 18.401], [9.583, 0.262, 20.534], [9.451, 2.87, 22.878], [2.452, 1.396, 24.264], [0.936, 7.957, 19.411], [4.201, 5.352, 24.636], [7.847, 8.296, 17.425], [7.679, 4.282, 21.097], [0.587, 4.03, 21.046], [3.588, 2.528, 17.214], [0.01, 9.934, 15.174], [9.435, 9.78, 17.171], [3.175, 4.883, 16.224], [1.135, 9.43, 7.71], [2.669, 9.588, 16.169], [9.743, 5.822, 16.785], [9.449, 9.11, 19.398], [9.85, 3.6, 14.417], [5.121, 5.708, 16.793], [6.025, 2.005, 18.952], [9.221, 5.718, 12.664], [5.677, 3.214, 11.232], [7.418, 3.835, 16.902], [6.7, 2.092, 12.82], [7.899, 2.744, 15.212]]}, "run_times": ["melt and quench of 2 cells with the learned potential PET-MAD, 64 runs (160 atoms): 1,997 to 6,272 s each on 4 vCPUs (AMD EPYC, Intel Xeon).", "r²SCAN relaxation in VASP, 124 runs (160 atoms): 859 to 5,820 s each on 16 vCPUs (AMD EPYC, Intel Xeon).", "HSE06 single point in VASP, 4 runs (160 atoms): 1,174 to 1,704 s each on 16 vCPUs (AMD EPYC).", "r²SCAN relaxation in VASP, with no result as it passed its time limit: 24,004 s on 16 vCPUs (AMD EPYC)."]}